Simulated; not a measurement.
{"formula": "SrYRu2Si2", "space_group": "P4mm", "property": "Mössbauer parameters", "of": {"nucleus": "99Ru"}, "method": {"name": "r²SCAN", "program": "dft", "known_error": "In our tests its isomer shifts missed 11 measured ones by 0.06 mm/s on average, of a range of 1.9."}, "notes": ["The parameters are for atoms at rest. Velocities are for the γ ray of 89.4 keV. The coupling is eQVzz, for the excited level's tabulated quadrupole moment Q of +231 mb (Stone, IAEA, INDC(NDS)-0833, 2021).", "The isomer shift is against Ru metal, from the density at the nucleus by a straight line that is fitted to the measured shifts of 11 sites. Four of those are complex ions, which we calculated in salts of our own choice. We haven't compared this nucleus's calculated couplings with measured ones."], "structure": {"cell": {"a": 4.228, "c": 7.215}, "sites": [["Sr", "1a", 0, 0, 0], ["Y", "1b", 0.5, 0.5, 0.3808], ["Ru", "2c", 0.5, 0, 0.6563], ["Si", "1a", 0, 0, 0.4972], ["Si", "1b", 0.5, 0.5, 0.8171]], "relaxed_in": "r²SCAN", "starting_structure": "a calculated one from the Open Quantum Materials Database"}, "values": {"sites": {"Ru": {"isomer_shift_mm_per_s": -0.29, "quadrupole_coupling_mm_per_s": 0.65, "Vzz_1e21_V_per_m2": 8.34, "asymmetry": 0.2, "Vzz_axis": "along c"}}}, "ground_state": {"method": "r²SCAN", "program": "dft", "energy_above_hull_meV_per_atom": 87, "magnetic_order": "none"}, "notes_on_the_results": {"notes": ["By Löwdin's projections, Ru's d orbitals hold 7.55 electrons, and dxy + dx²−y² − (dxz + dyz)/2 − dz² is −0.22, with z along the axis of Vzz. These counts move charge from anions to cations, so they compare only between sites with like neighbours, and to about 0.03 electron. A positive imbalance makes Vzz more positive, but uneven p orbitals, which aren't counted, often outweigh it."]}, "run_times": {"this_property": ["r²SCAN single point with electric field gradients (6 atoms, 3,072 k-points): 21 s on 16 vCPUs (Intel Xeon).", "r²SCAN single point with electric field gradients (6 atoms, 1,440 k-points): 19 s on 4 vCPUs (AMD EPYC).", "r²SCAN single point (6 atoms, 720 k-points): 26 s on 4 vCPUs (Intel Xeon).", "Together these used 8.6 vCPU-minutes."]}}